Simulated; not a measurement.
{"formula": "KY(SeO3)2", "space_group": "Pnma", "property": "electric field gradients and quadrupole couplings", "method": {"name": "r²SCAN", "program": "dft", "known_error": "In our tests on 74 crystals, 83 quadrupole couplings of various elements lay typically 10% from the measured ones, and within 25% four times in five, though small ones can be far off."}, "notes": ["The gradients are for atoms at rest. Vzz is the tensor's principal value of largest size. A coupling is the size of eQVzz/h, for the isotope's tabulated quadrupole moment Q (Stone, IAEA, INDC(NDS)-0833, 2021). A site's number counts its element's sites in the structure's order.", "The remaining notes are on the crystal's structure and ground state.", "The gap in r²SCAN is typically 20 to 30% too narrow, by our tests."], "structure": {"cell": {"a": 13.432, "b": 5.737, "c": 8.705}, "sites": [["K", "4c", 0.1245, 0.25, 0.0053], ["Y", "4c", 0.4027, 0.25, 0.1925], ["Se", "4c", 0.2057, 0.25, 0.4885], ["Se", "4c", 0.4313, 0.25, 0.7802], ["O", "4c", 0.3255, 0.25, 0.4247], ["O", "4c", 0.475, 0.25, 0.9623], ["O", "8d", 0.0057, 0.5206, 0.2029], ["O", "8d", 0.2085, 0.0186, 0.6101]], "relaxed_in": "r²SCAN", "starting_structure": "a measured one from the Crystallography Open Database"}, "values": {"sites": {"K": {"Vzz_1e21_V_per_m2": 1.66, "asymmetry": 0.01, "Vzz_axis": "at 38° to its shortest bond (to O)", "isotope": "39K", "quadrupole_coupling_size_MHz": 2.42, "highest_NQR_line_MHz": 1.21}, "Y": {"Vzz_1e21_V_per_m2": -2.11, "asymmetry": 0.56}, "Se1": {"Vzz_1e21_V_per_m2": -34.0, "asymmetry": 0.02}, "Se2": {"Vzz_1e21_V_per_m2": -35.6, "asymmetry": 0.01}, "O1": {"Vzz_1e21_V_per_m2": 13.3, "asymmetry": 0.07, "isotope": "17O", "quadrupole_coupling_size_MHz": 8.23, "highest_NQR_line_MHz": 2.47}, "O2": {"Vzz_1e21_V_per_m2": 13.4, "asymmetry": 0.02, "isotope": "17O", "quadrupole_coupling_size_MHz": 8.29, "highest_NQR_line_MHz": 2.49}, "O3": {"Vzz_1e21_V_per_m2": 13.5, "asymmetry": 0.08, "isotope": "17O", "quadrupole_coupling_size_MHz": 8.35, "highest_NQR_line_MHz": 2.5}, "O4": {"Vzz_1e21_V_per_m2": 13.7, "asymmetry": 0.09, "isotope": "17O", "quadrupole_coupling_size_MHz": 8.47, "highest_NQR_line_MHz": 2.54}}}, "ground_state": {"method": "r²SCAN", "program": "dft", "energy_above_hull_meV_per_atom": 0, "magnetic_order": "none"}, "notes_on_the_results": {"notes": ["Among the atoms of K, Vzz lies along 2 different directions."]}, "run_times": {"this_property": ["r²SCAN single point with electric field gradients (40 atoms, 60 k-points): 21 s on 16 vCPUs (AMD EPYC)."]}}